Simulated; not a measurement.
{"layers_of": "NH2", "formula": "H2N", "series": "Only the coverage changes.", "face": "tetragonal MoSi₂(112)", "about": "Part of a network of reactions for the thermal atomic layer deposition of MoSi2 on itself. The slab was cut from the crystal at rev-vdW-DF2's lattice (a = 3.215, c = 7.867 Å), and is 8.3 Å thick, with its lowest 57% of atoms held and Si outermost. In rev-vdW-DF2 it had the lowest surface energy of 19 endings of 9 low-index faces that aren't polar, each in its smallest cell, at chemical potentials midway between those of the film's equilibria with its two neighbouring solids. In rev-vdW-DF2's tests of this slab with Cl, CO and an adatom, a finer k-mesh than the energies' moved an energy of adsorption by up to 0.02 eV (1.8%), a wider cell (where the site was the same) by 0.03 eV (2.3%), and more held layers by 0.09 eV (7.4%), where the percentages are of those energies' mean size. Its outer atoms shift off their symmetric places, in patterns that lie within 0.02 eV a cell of one another. The film is taken to be this form of the crystal, though it may grow in another, or be amorphous.", "method": "Plane-wave PAW DFT in our DFT code. rev-vdW-DF2 made the structures and vibrations, from starts that learned potentials proposed, and r²SCAN+rVV10, optB88-vdW and RPBE are single points on those structures. optB88-vdW is close kin to rev-vdW-DF2, so their agreement shows little. RPBE has no dispersion, so it binds large fragments too weakly, to the slab and to each other. A star marks what is adsorbed. Energies are electronic, with no zero-point energy unless they say so. PET-MAD ran with D3 dispersion. The slab is Mo24Si60, with its lowest 48 atoms held, in a cell of 1.24 nm² by 25 Å, with a dipole correction. Its k-mesh is 2×2 shifted for structures and 3×3 for energies, which are extrapolated from a Gaussian smearing of 0.2 eV. Each energy had a search for lower electronic states. rev-vdW-DF2's also tested for a magnet, and the other methods have spin only where it found one. Each layer is the lowest that was found with every copy whole and touching the slab, and with no atom of the slab over about 1.8 Å from its site. It has to repeat with the cell, so an order that doesn't fit is missed. Copies may not come within bonding distance, of about 1.25 single bonds, except by metal, Si or B atoms, or as bare P. Nothing here tests a layer against breaking up, or against a compound of the film.", "known_errors": ["Against 9 binding energies of H, O and small molecules on Ru, Rh and Ir, derived from measurements, the mean absolute error was 0.33 eV (29% of the mean size) in rev-vdW-DF2, 0.49 (43%) in r²SCAN+rVV10, 0.33 (29%) in optB88-vdW and 0.29 (25%) in RPBE. In rev-vdW-DF2, all of them were too strong. RPBE's error is mostly that of NH₃ and two alkanes, which it binds too weakly or not at all. In rev-vdW-DF2, 7 differences between them of over 0.2 eV (0.61 on average) were 25% off, and 100% had the right sign. So rev-vdW-DF2 missed our pass mark (0.2 eV and 25%, with differences under 50% off and 85% right in sign). Trends between faces are barely tested. No measured case had a halogen, a precursor or a large ligand, or was on Mo or a compound.", "Against the 7 densest layers seen in vacuum on Ru and Rh, the mean absolute error was 0.10 of a layer (17% of the mean size) in rev-vdW-DF2, 0.14 (23%) in r²SCAN+rVV10, 0.10 (17%) in optB88-vdW and 0.08 (14%) in RPBE. Ours end where one more molecule binds by under 30 kT, partly at assumed temperatures, and Cl's and Br's were 56% and 31% too dense in rev-vdW-DF2, though slow sticking may limit the measured ones. Against 2 measured falls of binding with coverage on Ru, the mean absolute error was 0.18 eV (41% of the mean size) in rev-vdW-DF2, 0.15 (34%) in r²SCAN+rVV10, 0.18 (40%) in optB88-vdW and 0.07 (16%) in RPBE. So rev-vdW-DF2 met our pass mark (20% in the layers, and 0.2 eV and 50% in the falls). No measured case was of a large ligand, or on Mo or a compound.", "For 42 random fragments and faces, a search twice as long from another seed differed by 0.010 eV a copy on average over 216 counts (4% of their mean change with coverage), and 0.24 at worst, where no atom of the slab had moved by over 0.8 Å. Where one had, it was 0.037 eV a copy on average over 69 counts (11% of their mean change with coverage), and 0.23 at worst.", "In 54 random cases with no spin in the narrower cells, VASP's r²SCAN+rVV10 gave the changes in a copy's mean energy with coverage within 0.011 eV of this program's on average (2.4% of their mean size), and 0.05 eV at worst."], "search": "At each count the learned potential PET-MAD began 64 to 112 relaxations, of ordered and random arrangements and of changes to the lowest. Another learned potential also ranked the lowest, with short anneals. DFT relaxed up to 4 of each count, and a lower one may exist.", "reaction": "NH3(g) → NH2* + 0.5 H2(g)", "how_to_read": "A further copy's energy is the mean for those added since the row before. Structures have z from the clean slab's highest atom. Distances between copies leave out H. Only the last listed copy vibrates, with everything else still, and it needn't be a typical one.", "clean_face_in_rev-vdW-DF2": {"sides_Å": [[12.86, 0.0], [-3.22, 9.64]], "repeats_of_its_smallest_cell": 6, "work_function_eV": 4.58, "highest_atoms_Å": "Si 4.80 4.79 -1.60; Si 8.02 1.57 -1.60; Si 11.23 4.79 -1.60; Si 1.59 1.57 -1.60; Si 1.59 8.00 -1.60; Si 8.01 8.00 -1.60; Mo 7.24 4.02 -1.16; Mo 10.45 0.81 -1.16; Mo 0.81 4.02 -1.16; Mo 4.02 0.81 -1.16; Mo 4.02 7.24 -1.16; Mo -2.41 7.24 -1.16; Si 6.43 6.37 -0.47; Si 9.65 3.15 -0.47; Si 0.00 6.37 -0.47; Si 3.22 3.15 -0.47; Si 3.21 9.58 -0.47; Si 9.64 9.58 -0.47; Si 5.81 2.31 0.00; Si 5.81 8.74 0.00; Si -0.62 2.31 0.00; Si -0.62 8.74 0.00; Si 2.60 5.52 0.00; Si 9.03 5.52 0.00"}, "layers": [{"copies": 1, "per_nm²": 0.8, "each_further_copy_eV": {"rev-vdW-DF2": -1.0, "r²SCAN+rVV10": -1.1, "optB88-vdW": -1.05, "RPBE": -0.7, "range": "0.40 eV, 42% of their mean size (0.10 eV without RPBE)", "signs": "agree"}, "in_rev-vdW-DF2": {"copies_by_their_bonds": {"N to 1 Si": 1}, "bonds_to_the_slab_Å": {"N–Si": "1.72"}, "mean_bader_charge_e": -0.74, "work_function_eV": 4.27, "largest_move_of_a_slab_atom_Å": 0.17, "the_last_copy's_wavenumbers_cm-1": "116 139 210 314 654 738 1501 3451 3558", "structure_Å": "N 5.75 8.82 1.88; H 5.15 8.22 2.44; H 6.27 9.50 2.42"}}, {"copies": 6, "per_nm²": 4.8, "mean_of_all_copies_eV": {"rev-vdW-DF2": -0.85, "r²SCAN+rVV10": -0.93, "optB88-vdW": -0.92, "RPBE": -0.45}, "in_rev-vdW-DF2": {"copies_by_their_bonds": {"N to 1 Si": 4, "N to 1 Mo and 1 Si": 2}, "bonds_to_the_slab_Å": {"N–Mo": "2.33", "N–Si": "1.72 to 1.83"}, "to_the_nearest_other_copy_Å": "2.76 to 3.26", "mean_bader_charge_e": -0.74, "work_function_eV": 3.35, "largest_move_of_a_slab_atom_Å": 1.11, "the_last_copy_is_bonded": "N to 1 Mo and 1 Si", "the_last_copy's_wavenumbers_cm-1": "186 371 493 544 857 901 1486 3308 3388", "structure_Å": "N 5.81 2.36 1.92; H 5.48 3.26 2.27; H 5.26 1.62 2.36; N 8.13 4.57 2.35; H 8.72 4.90 3.11; H 7.60 3.73 2.59; N 2.66 5.49 1.92; H 2.05 4.79 2.35; H 2.46 6.40 2.33; N 4.99 7.73 2.36; H 4.56 6.83 2.59; H 5.57 8.09 3.11; N 9.55 -0.07 0.81; H 9.04 0.71 1.25; H 10.36 -0.27 1.41; N 9.60 6.31 0.80; H 9.19 7.10 1.31; H 10.43 6.01 1.33"}}, {"copies": 8, "per_nm²": 6.5, "mean_of_all_copies_eV": {"rev-vdW-DF2": -0.8, "r²SCAN+rVV10": -0.89, "optB88-vdW": -0.87, "RPBE": -0.4}, "in_rev-vdW-DF2": {"copies_by_their_bonds": {"N to 1 Si": 5, "N to 1 Mo and 1 Si": 3}, "bonds_to_the_slab_Å": {"N–Mo": "2.33 to 2.40", "N–Si": "1.73 to 1.84"}, "to_the_nearest_other_copy_Å": "2.76 to 3.79", "mean_bader_charge_e": -0.75, "work_function_eV": 3.0, "largest_move_of_a_slab_atom_Å": 1.09, "the_last_copy_is_bonded": "N to 1 Si", "the_last_copy's_wavenumbers_cm-1": "117 137 245 299 598 748 1501 3411 3515", "structure_Å": "N 5.87 2.34 1.93; H 5.37 1.56 2.37; H 5.51 3.22 2.31; N 8.15 4.56 2.35; H 8.71 4.91 3.12; H 7.62 3.71 2.58; N 2.61 5.61 1.91; H 2.01 4.93 2.39; H 2.36 6.55 2.24; N 4.96 7.76 2.36; H 4.49 6.88 2.59; H 5.58 8.08 3.10; N 9.57 -0.07 0.80; H 9.07 0.71 1.25; H 10.38 -0.29 1.38; N 9.61 6.32 0.81; H 9.16 7.11 1.29; H 10.43 6.04 1.36; N 0.14 3.25 1.05; H -0.53 3.86 1.53; H 0.91 2.98 1.66; N -0.48 8.66 1.91; H -0.23 9.52 2.41; H -1.17 8.12 2.44"}}, {"copies": 10, "per_nm²": 8.1, "mean_of_all_copies_eV": {"rev-vdW-DF2": -0.75, "r²SCAN+rVV10": -0.82, "optB88-vdW": -0.81, "RPBE": -0.32}, "in_rev-vdW-DF2": {"copies_by_their_bonds": {"N to 1 Si": 6, "N to 1 Mo and 1 Si": 3, "N to 2 Si": 1}, "bonds_to_the_slab_Å": {"N–Mo": "2.28 to 2.35", "N–Si": "1.75 to 1.92"}, "to_the_nearest_other_copy_Å": "2.64 to 3.70", "mean_bader_charge_e": -0.76, "work_function_eV": 2.84, "largest_move_of_a_slab_atom_Å": 1.19, "the_last_copy_is_bonded": "N to 1 Si", "the_last_copy's_wavenumbers_cm-1": "120 144 204 403 586 770 1503 3395 3493", "structure_Å": "N -1.24 1.11 2.30; H -1.65 1.79 2.94; H -0.44 0.67 2.76; N 5.79 2.35 1.94; H 5.43 3.24 2.30; H 5.25 1.60 2.37; N 8.12 4.59 2.35; H 8.80 4.76 3.09; H 7.55 3.76 2.55; N 2.55 5.51 1.92; H 2.16 4.75 2.46; H 3.28 6.02 2.43; N 4.41 8.05 2.41; H 3.40 8.21 2.45; H 4.86 8.54 3.19; N 6.72 7.25 1.05; H 6.79 6.65 1.88; H 7.58 7.82 0.94; N 9.26 0.15 0.79; H 8.60 0.93 0.94; H 9.94 0.20 1.57; N 9.70 6.24 0.81; H 9.38 6.96 1.46; H 10.59 5.90 1.19; N 0.08 3.15 0.80; H -0.45 3.90 1.27; H 0.90 2.94 1.39; N -0.64 8.71 1.92; H -0.01 9.35 2.40; H -0.67 7.82 2.42"}}, {"copies": 12, "per_nm²": 9.7, "mean_of_all_copies_eV": {"rev-vdW-DF2": -0.65, "r²SCAN+rVV10": -0.72, "optB88-vdW": -0.72, "RPBE": -0.19}, "in_rev-vdW-DF2": {"copies_by_their_bonds": {"N to 1 Si": 8, "N to 1 Mo and 1 Si": 2, "N to 2 Si": 2}, "bonds_to_the_slab_Å": {"N–Mo": "2.32 to 2.34", "N–Si": "1.75 to 1.94"}, "to_the_nearest_other_copy_Å": "2.61 to 3.21", "mean_bader_charge_e": -0.77, "work_function_eV": 2.99, "largest_move_of_a_slab_atom_Å": 1.18, "the_last_copy_is_bonded": "N to 1 Si", "the_last_copy's_wavenumbers_cm-1": "158 208 383 496 594 804 1501 3367 3469", "structure_Å": "N 5.38 5.15 1.92; H 4.87 4.27 1.94; H 4.84 5.86 2.43; N 8.27 4.47 2.38; H 8.87 4.85 3.11; H 7.27 4.60 2.62; N 4.43 8.18 2.38; H 3.43 8.37 2.36; H 4.86 8.70 3.15; N 9.38 0.22 0.83; H 8.75 1.01 1.01; H 10.06 0.23 1.60; N -0.52 8.63 1.91; H 0.03 9.28 2.47; H -0.83 7.83 2.45; N 2.11 5.78 1.93; H 1.18 5.63 2.34; H 2.69 6.39 2.51; N 0.34 0.96 0.98; H -0.13 0.62 1.84; H 1.34 1.11 1.23; N 11.54 2.71 2.03; H 10.69 3.28 2.13; H 12.23 3.01 2.72; N 9.74 6.23 0.80; H 9.43 6.94 1.48; H 10.63 5.87 1.17; N 6.69 7.24 1.06; H 7.01 7.05 2.02; H 7.48 7.61 0.50; N 2.90 2.80 1.65; H 2.57 3.65 2.13; H 3.74 2.41 2.10; N 5.98 2.03 1.93; H 6.70 2.57 2.42; H 5.90 1.10 2.33"}}, {"copies": 16, "per_nm²": 12.9, "mean_of_all_copies_eV": {"rev-vdW-DF2": -0.48, "r²SCAN+rVV10": -0.54, "optB88-vdW": -0.55, "RPBE": 0.04}, "in_rev-vdW-DF2": {"copies_by_their_bonds": {"N to 1 Si": 9, "N to 1 Mo and 1 Si": 4, "N to 2 Si": 3}, "bonds_to_the_slab_Å": {"N–Mo": "2.26 to 2.52", "N–Si": "1.78 to 1.93"}, "to_the_nearest_other_copy_Å": "2.59 to 2.87", "mean_bader_charge_e": -0.77, "work_function_eV": 2.57, "largest_move_of_a_slab_atom_Å": 1.62, "the_last_copy_is_bonded": "N to 2 Si", "the_last_copy's_wavenumbers_cm-1": "347 476 497 687 836 972 1484 2998 3400", "structure_Å": "N 11.95 2.72 2.02; H 11.58 1.90 2.51; H 12.84 2.98 2.49; N 3.75 4.17 0.78; H 4.00 3.63 1.64; H 4.56 4.75 0.48; N -4.20 8.89 1.83; H -4.95 8.21 2.01; H -3.49 8.76 2.55; N 1.77 4.53 2.49; H 1.05 5.06 2.97; H 2.61 4.52 3.08; N 3.94 1.98 2.43; H 4.16 1.70 3.38; H 2.93 2.12 2.32; N -0.41 8.56 1.91; H -0.14 9.47 2.30; H -1.22 8.19 2.42; N -0.80 5.73 1.67; H -0.41 6.42 2.32; H -0.73 4.78 2.02; N 9.46 3.65 1.33; H 10.41 3.68 1.79; H 8.93 2.95 1.87; N 2.73 6.65 0.74; H 3.25 6.88 1.59; H 1.93 7.31 0.71; N 6.25 2.80 0.89; H 6.30 3.45 1.70; H 7.13 2.27 0.91; N 6.22 9.75 0.81; H 6.90 9.78 1.58; H 5.44 10.39 0.99; N 5.35 7.66 2.31; H 4.98 8.37 2.95; H 4.95 6.75 2.56; N 2.82 9.98 2.15; H 3.07 10.41 3.04; H 2.35 9.10 2.37; N 9.55 6.32 0.75; H 10.41 6.03 1.30; H 9.18 7.13 1.28; N 7.46 5.19 2.38; H 6.88 6.03 2.50; H 8.06 5.10 3.20; N 0.71 0.93 0.83; H 0.78 0.85 1.85; H 1.67 0.99 0.44"}}, {"copies": 17, "per_nm²": 13.7, "mean_of_all_copies_eV": {"rev-vdW-DF2": -0.41, "r²SCAN+rVV10": -0.48, "optB88-vdW": -0.48, "RPBE": 0.13}, "in_rev-vdW-DF2": {"copies_by_their_bonds": {"N to 1 Si": 10, "N to 1 Mo and 1 Si": 4, "N to 2 Si": 3}, "bonds_to_the_slab_Å": {"N–Mo": "2.24 to 2.40", "N–Si": "1.77 to 1.91"}, "to_the_nearest_other_copy_Å": "2.55 to 2.84", "mean_bader_charge_e": -0.77, "work_function_eV": 2.81, "largest_move_of_a_slab_atom_Å": 1.44, "the_last_copy_is_bonded": "N to 2 Si", "the_last_copy's_wavenumbers_cm-1": "358 473 519 728 822 917 1486 3021 3420", "structure_Å": "N 11.95 2.67 2.12; H 11.17 2.14 2.51; H 12.77 2.62 2.74; N 3.63 4.05 0.87; H 3.82 3.49 1.71; H 4.40 4.71 0.65; N -3.91 8.88 1.80; H -3.10 8.59 2.36; H -4.33 9.68 2.30; N 1.69 4.41 2.55; H 0.84 4.67 3.03; H 2.48 4.62 3.17; N 4.86 1.45 2.34; H 5.58 1.75 3.00; H 4.43 0.59 2.68; N -0.33 8.67 1.87; H -0.45 9.63 2.19; H -0.98 8.07 2.39; N -0.77 5.87 1.70; H -0.13 6.39 2.31; H -0.76 4.88 2.00; N 10.00 4.01 0.85; H 10.75 4.36 0.21; H 10.47 3.88 1.76; N 2.75 6.52 0.85; H 3.37 6.55 1.68; H 2.06 7.27 0.96; N 6.25 3.05 0.73; H 5.82 3.78 1.31; H 7.08 2.73 1.27; N 6.45 9.29 0.83; H 7.24 8.68 1.09; H 6.44 9.99 1.59; N 8.72 2.06 1.86; H 8.63 2.82 2.54; H 8.17 1.22 2.14; N 5.49 6.93 2.27; H 5.65 7.28 3.21; H 6.33 6.39 2.02; N 4.07 9.05 2.34; H 3.94 8.52 3.20; H 3.18 9.47 2.09; N 9.49 6.54 0.76; H 10.31 6.36 1.39; H 8.92 7.28 1.20; N 7.97 4.95 2.39; H 8.31 5.68 3.03; H 7.04 4.68 2.67; N 0.85 1.08 0.83; H 0.92 0.88 1.83; H 1.81 1.24 0.45"}}, {"copies": 20, "per_nm²": 16.1, "mean_of_all_copies_eV": {"rev-vdW-DF2": -0.19, "r²SCAN+rVV10": -0.25, "optB88-vdW": -0.24, "RPBE": 0.4}, "in_rev-vdW-DF2": {"copies_by_their_bonds": {"N to 1 Si": 10, "N to 2 Si": 6, "N to 1 Mo and 1 Si": 4}, "bonds_to_the_slab_Å": {"N–Mo": "2.26 to 2.30", "N–Si": "1.78 to 1.96"}, "to_the_nearest_other_copy_Å": "2.47 to 2.76", "mean_bader_charge_e": -0.79, "work_function_eV": 2.52, "largest_move_of_a_slab_atom_Å": 1.13, "the_last_copy_is_bonded": "N to 2 Si", "the_last_copy's_wavenumbers_cm-1": "390 473 535 798 889 1126 1556 2820 3366", "structure_Å": "N 2.49 9.14 1.79; H 3.11 9.64 2.43; H 1.56 9.51 1.99; N 5.64 2.54 2.15; H 5.60 3.53 2.43; H 5.89 1.98 2.97; N 9.97 3.82 0.82; H 10.37 3.60 1.75; H 10.67 4.25 0.20; N 11.14 1.84 2.47; H 10.46 1.16 2.82; H 11.86 1.99 3.18; N 3.16 6.58 0.88; H 2.80 7.40 1.41; H 3.93 6.21 1.45; N 8.15 4.89 2.55; H 8.92 5.21 3.14; H 7.65 4.14 3.01; N 3.27 1.58 0.84; H 4.08 1.86 1.43; H 2.67 0.98 1.40; N 7.01 7.27 0.64; H 7.87 7.33 0.05; H 7.32 7.17 1.61; N 3.76 4.01 0.62; H 4.68 4.23 0.20; H 3.97 3.67 1.56; N 0.67 7.37 0.70; H 1.53 7.61 0.19; H 0.89 7.27 1.69; N 8.80 8.66 1.88; H 9.33 9.25 2.53; H 7.84 8.92 2.07; N 5.47 5.65 1.93; H 6.36 5.37 2.36; H 5.34 6.58 2.35; N -0.21 3.26 0.83; H -0.68 4.01 1.36; H 0.59 3.01 1.42; N -1.04 8.90 2.02; H -0.25 8.72 2.66; H -1.85 8.40 2.39; N 0.45 0.88 0.78; H 0.99 0.65 1.63; H 1.06 1.41 0.13; N -0.86 5.67 1.81; H -1.14 6.55 2.25; H 0.01 5.41 2.31; N 9.56 6.33 0.81; H 9.23 7.11 1.43; H 10.36 5.94 1.33; N 1.86 4.81 2.42; H 2.61 5.16 3.03; H 1.63 3.87 2.76; N 5.41 8.89 2.05; H 6.11 8.57 2.72; H 4.51 8.50 2.34; N 8.26 1.94 1.54; H 8.43 0.96 1.88; H 8.43 2.60 2.31"}}, {"copies": 21, "per_nm²": 16.9, "mean_of_all_copies_eV": {"rev-vdW-DF2": -0.09, "r²SCAN+rVV10": -0.15, "optB88-vdW": -0.14, "RPBE": 0.51}, "in_rev-vdW-DF2": {"copies_by_their_bonds": {"N to 1 Si": 10, "N to 2 Si": 6, "N to 1 Mo and 1 Si": 5}, "bonds_to_the_slab_Å": {"N–Mo": "2.20 to 2.31", "N–Si": "1.74 to 2.00"}, "to_the_nearest_other_copy_Å": "2.44 to 2.73", "mean_bader_charge_e": -0.78, "work_function_eV": 2.26, "largest_move_of_a_slab_atom_Å": 1.42, "the_last_copy_is_bonded": "N to 1 Si", "the_last_copy's_wavenumbers_cm-1": "292 367 435 650 735 843 1584 3250 3408", "structure_Å": "N 0.59 7.36 0.69; H 1.46 7.53 0.17; H 0.79 7.33 1.69; N 9.78 6.53 0.87; H 9.33 7.27 1.41; H 10.62 6.33 1.43; N -0.14 3.24 0.82; H -0.49 4.05 1.35; H 0.66 2.91 1.37; N -1.07 8.92 2.01; H -0.25 9.20 2.56; H -1.31 7.98 2.39; N 10.06 3.97 0.85; H 10.43 3.62 1.75; H 10.82 4.36 0.27; N 1.75 4.79 2.54; H 1.28 3.96 2.91; H 2.57 4.97 3.11; N 3.00 6.54 0.97; H 2.63 7.42 1.42; H 3.68 6.28 1.72; N 8.21 4.87 2.52; H 9.04 4.62 3.07; H 7.78 5.66 2.99; N 11.16 1.94 2.49; H 10.34 1.45 2.86; H 11.91 1.89 3.18; N 2.47 9.04 1.80; H 3.14 9.39 2.49; H 1.55 9.42 2.05; N 8.64 8.70 1.90; H 9.48 8.74 2.49; H 8.10 9.51 2.21; N 3.59 4.12 0.64; H 4.14 4.83 0.09; H 4.01 3.82 1.52; N 0.38 0.85 0.81; H 0.91 0.48 1.62; H 1.02 1.34 0.15; N 7.34 6.71 0.78; H 7.61 7.19 -0.11; H 7.63 7.42 1.50; N 8.33 2.12 1.54; H 8.57 1.22 2.01; H 8.22 2.89 2.22; N 5.24 6.23 2.52; H 5.54 5.37 2.98; H 5.37 7.00 3.16; N 3.23 1.67 0.80; H 4.02 1.95 1.42; H 2.55 1.16 1.35; N 6.13 4.59 0.71; H 5.40 3.90 0.78; H 6.67 4.46 1.58; N 5.48 9.09 1.96; H 6.39 8.81 2.33; H 4.76 8.55 2.43; N 5.68 2.35 2.08; H 6.14 3.02 2.70; H 5.61 1.49 2.62; N -0.83 5.75 1.92; H -1.45 5.09 2.38; H 0.05 5.72 2.45"}}, {"copies": 22, "per_nm²": 17.7, "mean_of_all_copies_eV": {"rev-vdW-DF2": 0.02, "r²SCAN+rVV10": -0.04, "optB88-vdW": -0.04, "RPBE": 0.63}, "in_rev-vdW-DF2": {"copies_by_their_bonds": {"N to 1 Si": 9, "N to 2 Si": 7, "N to 1 Mo and 1 Si": 5, "H to 1 Mo; N to 1 Mo and 2 Si": 1}, "bonds_to_the_slab_Å": {"H–Mo": "1.95", "N–Mo": "2.21 to 2.37", "N–Si": "1.78 to 2.12"}, "to_the_nearest_other_copy_Å": "2.36 to 2.73", "mean_bader_charge_e": -0.79, "work_function_eV": 1.99, "largest_move_of_a_slab_atom_Å": 1.7, "the_last_copy_is_bonded": "N to 1 Si", "the_last_copy's_wavenumbers_cm-1": "323 349 422 636 774 927 1576 3173 3369", "structure_Å": "N 8.34 2.07 1.61; H 8.71 1.24 2.09; H 8.30 2.88 2.26; N 8.21 4.71 2.57; H 9.07 5.02 3.03; H 7.44 5.14 3.10; N 11.32 1.66 2.53; H 10.75 2.35 3.02; H 12.13 1.47 3.13; N 7.39 6.86 0.94; H 7.79 7.25 0.04; H 7.85 7.32 1.74; N 6.21 4.82 0.85; H 5.69 4.39 0.01; H 5.95 4.16 1.60; N 0.40 0.84 0.87; H 0.91 0.97 1.75; H 1.03 1.17 0.10; N 7.80 9.37 0.71; H 7.14 8.62 0.75; H 7.65 9.88 1.61; N 1.80 4.81 2.57; H 1.54 3.91 2.97; H 2.53 5.22 3.17; N 0.65 7.36 0.66; H 1.53 7.51 0.13; H 0.86 7.25 1.65; N 5.76 2.46 2.21; H 6.41 2.76 2.94; H 5.21 1.71 2.63; N 9.36 8.31 2.45; H 10.03 7.81 3.03; H 8.80 8.93 3.04; N 5.36 8.65 1.71; H 6.00 9.03 2.42; H 4.43 8.58 2.15; N 5.34 6.24 2.75; H 5.21 5.29 3.09; H 5.07 6.92 3.45; N 3.04 6.57 1.05; H 2.67 7.44 1.49; H 3.70 6.28 1.79; N 3.71 4.18 0.61; H 4.20 4.93 0.08; H 4.22 3.84 1.43; N 3.28 1.77 0.76; H 4.07 2.07 1.33; H 2.78 1.07 1.34; N 2.43 9.09 1.88; H 3.03 9.65 2.48; H 1.48 9.41 2.09; N -0.71 9.09 2.05; H -0.06 8.59 2.66; H -1.61 9.07 2.51; N 10.52 3.49 0.87; H 10.94 4.14 0.17; H 10.47 3.98 1.77; N 9.68 6.06 0.76; H 9.57 6.68 1.56; H 10.47 5.52 1.11; N 0.17 3.28 0.98; H -0.20 4.01 1.59; H 0.98 2.87 1.44; N -0.87 5.70 1.87; H 0.00 5.56 2.41; H -1.24 6.60 2.21"}}], "denser_layers": "With 23 copies PET-MAD's relaxations left no such layer: two copies came within bonding distance (22 starts); one of the slab's atoms left its site (7 starts); a copy broke up (3 starts). DFT didn't try that count. So the last row is where the search ended, and a real layer may saturate before or after it.", "lower_structures": ["In rev-vdW-DF2, with 21 in the cell, a start in which two copies came within bonding distance ended 2.42 eV a cell lower, so that layer is at best metastable.", "In rev-vdW-DF2, with 22 in the cell, a start in which two copies came within bonding distance ended 2.49 eV a cell lower, so that layer is at best metastable."], "doubts": ["Some of these results are doubtful; see the notes after them."], "notes_on_the_results": {"doubts": ["With 6, 8, 10, 12, 16, 17, 20, 21, 22 in the cell, atoms of the slab move by up to 1.7 Å, which the listed structures don't show. So those energies include a lifting of atoms or a rebuilding of the face, which wasn't searched for itself. They can lie several eV a cell above the lowest, so no further copy's energy is listed between such a row and the next."]}, "run_times": ["a search for a fragment's layers with the learned potential PET-MAD (156 atoms): 11,469 s on 16 vCPUs (AMD EPYC).", "anneals by molecular dynamics, and relaxations with a learned potential, and not DFT, 10 runs (87 to 150 atoms): 52 to 113 s each on one shared H100.", "relaxations with a learned potential, and not DFT, 10 runs (87 to 150 atoms): 1 to 4 s each on one shared H100.", "rev-vdW-DF2 relaxation of a slab in our DFT code, 38 runs (84 to 150 atoms): 23 to 336 s each on 16 vCPUs (AMD EPYC).", "rev-vdW-DF2 single point on a slab in our DFT code, with a search for lower electronic states, 12 runs (84 to 150 atoms): 16 to 370 s each on 16 vCPUs (AMD EPYC).", "r²SCAN+rVV10 single point on a slab in our DFT code, with a search for lower electronic states, 11 runs (84 to 150 atoms): 92 to 211 s each on 16 vCPUs (AMD EPYC).", "optB88-vdW single point on a slab in our DFT code, with a search for lower electronic states, 11 runs (84 to 150 atoms): 29 to 74 s each on 16 vCPUs (AMD EPYC).", "RPBE single point on a slab in our DFT code, with a search for lower electronic states, 11 runs (84 to 150 atoms): 34 to 65 s each on 16 vCPUs (AMD EPYC).", "rev-vdW-DF2 force constants of an adsorbate by finite differences in our DFT code, 10 runs (87 to 150 atoms): 267 to 474 s each on 16 vCPUs (AMD EPYC)."]}